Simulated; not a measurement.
{"material": "rutile TiO₂ with 1 Ca for Ti and 1 O vacancy in 12 formula units, in the lowest arrangement found, stress-free", "wanted": "its permittivity, soft modes and gap, as a capacitor's dielectric", "series": ["rutile TiO₂ with 1 M for Ti and 1 O vacancy in 12 formula units, in the lowest arrangement found, stress-free: M changes", "rutile TiO₂ with n times 1 Ca for Ti and 1 O vacancy, in the lowest arrangement found, stress-free: the share changes"], "method": "Plane-wave PAW DFT in VASP 6.6.1 (a patched build, r10), at 0 K and without spin, in a neutral periodic cell, Ti₁₁CaO₂₃. It has a cutoff of 600 eV, mostly the GW potentials, a correction for Pulay stress, and 8 k-points, moved a quarter of a step off Γ. The learned potential PET-MAD relaxed all 8 distinct arrangements of the added and missing atoms. It then searched for distortions from 178 shaken starts, and PBEsol relaxed its lowest 6 minima and went on from the lowest. The arrangements had two searches, of which the second and longer favoured symmetric ones, and replaced the first only if PBEsol put it 3 meV per formula unit lower. Each functional relaxed the atoms and the lattice itself, and went on downhill wherever a vibration at Γ was unstable, alone or with a strain, whose stiffness was taken from the learned potential. So only distortions with this cell's period were tried. Force constants are by central differences: along all 102 directions in PBEsol, and along the soft and polar ones (23 in r²SCAN+rVV10 and 21 in the LDA) in the others, with PBEsol's between the rest. Optical permittivities and Born charges are by perturbation theory, which VASP doesn't have for meta-GGAs. So each permittivity that is labelled r²SCAN+rVV10 has that functional's structure and forces, but PBEsol's optical part and Born charges on that structure. For fields of 1 MV/cm, the atoms are relaxed at fixed strain under the field's forces on their zero-field Born charges, with the symmetry that the field leaves. Gaps are on a finer mesh through Γ. A hybrid's is for the r²SCAN+rVV10 structure, as PBEsol's gap there plus the hybrid's change from it on a coarse mesh. The dielectric-dependent hybrid is PBE0 with its share of exact exchange set to 1 over PBEsol's mean optical permittivity there.", "definitions": "Permittivities are relative and at fixed strain, for one domain with classical ions at 0 K, and have no part from moving walls, hopping defects or carriers. a, b and c are the conventional axes of the ideal rutile structure, as this cell deforms them. Where it shears them, values along a, b and c are along the three perpendicular directions that lie nearest to them. A mean is a third of the trace. A numerical range is for every force constant being 0.1 eV/Å² stiffer or softer, and a permittivity is given as over a value where a direction that carries a dipole is too flat to resolve. The permittivity between two fields is the change in electric displacement over the change in field, each applied to the relaxed cell. An axis's soft mode is the lowest transverse vibration that gives at least a tenth of the ions' permittivity along it, or else the one that gives most. Where several give about a tenth, a slight change in the forces can change which that is. A negative frequency is an imaginary one. A polar distortion is one that allows a polarisation which the ions on their ideal sites wouldn't, and may be only a dopant's off-centring. Shifts are from the nearest ideal sites, less the anions' mean shift. Their polarisation has no part from the electrons, and includes that of the atoms that move around a dopant or vacancy, which isn't ferroelectricity. Space groups hold within 0.012 Å, and coordinations are Hoppe's effective ones. A cell's framework is the bonds of the cations on Ti's sites, up to 1.3 times each one's mean length. The cell counts as its phase while it keeps most of the ideal framework's bonds, gains few others, and keeps roughly its shape, so it may be tilted, distorted, or rebuilt around a dopant.", "known_errors": ["Against measurements, where the first method is judged by marks that were set beforehand. In these checks alone, a cell with any polar distortion counts as having a 1/ε of 0, since none of the measured crystals is ferroelectric.", "1/ε of rutile, anatase, SnO₂ and GeO₂ at room temperature, in r²SCAN+rVV10, PBEsol and the LDA: 7 values are off by a mean 27%, 31% and 21%, or with signs −23%, −31% and −19% (mark 20%). That misses.", "1/ε of rutile, titanates and BaZrO₃ under 50 K, in r²SCAN+rVV10, PBEsol and the LDA: 6 values are off by a mean 32%, 49% and 31%, or with signs −27%, −49% and −2.7% (mark 20%). That misses.", "1/ε between undoped oxides or their axes, in r²SCAN+rVV10, PBEsol and the LDA: 20 changes are off by 23%, 24% and 26% of their mean size (mark 50%); the sign is right in 20, 20 and 20 of 20 (mark 80%). That passes. Scored again afterwards, with each polar cell's own permittivity: 20 changes are off by 24%, 26% and 26% of their mean size; the sign is right in 20, 19 and 20 of 20.", "1/ε with doping or alloying, in rutile, perovskites and MgO, where Al in rutile has only a sign, in r²SCAN+rVV10, PBEsol and the LDA: 7 changes are off by 132%, 122% and 136% of their mean size (mark 50%); the sign is right in 8, 5 and 7 of 10 (mark 80%). That misses. Scored again afterwards, with each polar cell's own permittivity: 7 changes are off by 62%, 72% and 63% of their mean size; the sign is right in 8, 6 and 7 of 10.", "SrTiO₃'s permittivity between ±1 MV/cm at room temperature, from a fit that is probably extrapolated, and which of two directions in rutile a field lowers more, in r²SCAN+rVV10, PBEsol and the LDA: 1 value is off by 39%, 54% and 17%, or with signs 39%, 54% and 17% (mark 30%); the sign is right in 1, 1 and 1 of 1 (mark 100%). That misses.", "Undoped oxides' soft modes at room temperature, in r²SCAN+rVV10, PBEsol and the LDA: 11 values are off by a mean 17%, 27% and 15%, or with signs −14%, −27% and −9% (mark 15%). That misses.", "Undoped oxides' lattice constants at room temperature, in r²SCAN+rVV10, PBEsol and the LDA: 12 values are off by a mean 0.2%, 0.3% and 1.2%, or with signs −0.2%, −0.3% and −1.2% (mark 0.5%). That passes.", "Undoped oxides' optical permittivity, which for the first method is PBEsol's on its structure, in r²SCAN+rVV10, PBEsol and the LDA: 7 values are off by a mean 15%, 16% and 15%, or with signs 15%, 16% and 15% (mark 10%). That misses.", "Undoped oxides' gaps, mostly optical ones, in HSE06, the dielectric-dependent hybrid, r²SCAN+rVV10, PBEsol and the LDA: 18 values are off by a mean 8%, 6%, 29%, 42% and 40%, or with signs −2.6%, 3.0%, −29%, −42% and −40% (mark 10%); 11 changes are off by 38%, 20%, 38%, 48% and 43% of their mean size (mark 50%); the sign is right in 10, 11, 10, 9 and 10 of 11 (mark 80%). That passes.", "Undoped rutile TiO₂ is much too soft here. Its permittivity in r²SCAN+rVV10 is about 270 along a and 440 along c, against a measured 90 and 167 at room temperature, and 115 and 251 at 4 K (Samara and Peercy). So it probably turns polar too readily with strain or dopants. In PBEsol even the stress-free crystal distorts, by its vibration at (½, ½, ¼), which the real one doesn't.", "A ferroelectric cell's permittivity is that of one frozen domain. So a dopant or strain that makes it more polar can lower it here, and yet raise it at room temperature, by bringing the Curie point nearer. No such permittivity has a check against measurements.", "A finer k-mesh moved a soft mode's force constant by up to 0.1 eV/Å² in rutile, anatase and SrTiO₃, which is about 3% of a permittivity of 100, and 30% of one of 1,000. Equivalent axes can differ by as much. Four cases were repeated whole on finer meshes, which moved their gaps by under 1%.", "In the first 63 repeats in Quantum ESPRESSO, with other potentials, PBEsol's 1/ε differed by a median 3%. Soft crystals differed more: KTaO₃'s permittivity was about 330 here and 2,500 there, and BaO's 109 and 75.", "A doped cell is one arrangement, and not an average over them. So the arrangement, and the cell's shape, can decide the sign of a change, and of a trend with the share.", "The learned potential slightly favours polar forms. Of the first 135 cells that were searched again from another seed, two ended lower, by 1 and 4 meV per formula unit. "], "doubts": ["Some of these results are doubtful; see the notes after them."], "static_permittivity_along_a_b_c": {"r²SCAN+rVV10": [112, 112, 422], "PBEsol": [135, 111, 233], "LDA": [118, 118, 197]}, "mean_static_permittivity": {"r²SCAN+rVV10": 215, "PBEsol": 160, "LDA": 144}, "principal_static_permittivities": {"r²SCAN+rVV10": [84.0, 129, 433], "PBEsol": [97.5, 134, 248], "LDA": [88.0, 145, 199]}, "optical_permittivity_along_a_b_c": {"PBEsol on the r²SCAN+rVV10 structure": [6.42, 6.42, 7.47], "PBEsol": [6.39, 6.36, 7.37], "LDA": [6.52, 6.52, 7.55]}, "along c (the most polarisable axis in PBEsol)": {"static_permittivity's_numerical_range": {"r²SCAN+rVV10": [321, 660], "PBEsol": [195, 311], "LDA": [179, 221]}, "permittivity_between_fields_of_±1_MV_per_cm": {"r²SCAN+rVV10": 190, "PBEsol": 235, "LDA": 169}, "polarisation_gained_in_each_field_uC_per_cm2": {"r²SCAN+rVV10": [18.25, 15.26], "PBEsol": [30.58, 10.78], "LDA": [18.55, 11.23]}, "energy_stored_in_each_field_J_per_cm3": {"r²SCAN+rVV10": [8.04, 5.38], "PBEsol": [12.69, 4.7], "LDA": [8.32, 4.95]}}, "soft_mode_along_a_b_c_per_cm": {"r²SCAN+rVV10": [69, 69, 39], "PBEsol": [46, 39, 39], "LDA": [31, 31, 56]}, "its_share_of_the_ions'_permittivity": {"r²SCAN+rVV10": [0.16, 0.16, 0.78], "PBEsol": [0.14, 0.19, 0.45], "LDA": [0.22, 0.22, 0.34]}, "the_cell's_lowest_and_highest_optical_vibration_per_cm": {"PBEsol": [39, 881]}, "gap_eV": {"r²SCAN+rVV10": 2.41, "PBEsol": 2.1, "LDA": 2.03, "HSE06": 3.62, "dielectric-dependent hybrid": 3.4}, "dielectric-dependent_hybrid's_share_of_exact_exchange": 0.148, "space_group": {"r²SCAN+rVV10": "Pm, whose arrangement is itself polar", "PBEsol": "P1, with a polar distortion", "LDA": "Pm, whose arrangement is itself polar"}, "a_b_c_A": {"r²SCAN+rVV10": [4.617, 4.617, 2.966], "PBEsol": [4.623, 4.626, 2.958], "LDA": [4.578, 4.578, 2.934]}, "angles_deg": {"r²SCAN+rVV10": [89.7, 89.7, 89.0], "PBEsol": [89.6, 89.6, 89.0], "LDA": [89.6, 89.6, 89.1]}, "volume_per_formula_unit_A3": {"r²SCAN+rVV10": 31.61, "PBEsol": 31.62, "LDA": 30.74}, "mean_polar_shift_of_Ti_along_a_b_c_A": {"r²SCAN+rVV10": [0.002, 0.002, -0.063], "PBEsol": [-0.008, 0.001, -0.087], "LDA": [-0.001, -0.001, -0.068]}, "polarisation_of_the_ions'_shifts_by_formal_charges_uC_per_cm2": {"r²SCAN+rVV10": 15.9, "PBEsol": 19.4, "LDA": 16.6}, "what_explains_them_in_r²SCAN+rVV10": {"by_element": {"Ti": {"mean_bond_A": 1.937, "shortest_bond_A": 1.727, "coordination": 5.5, "largest_shift_A": 0.47, "mean_PBEsol_born_charge_along_a_b_c_e": [5.62, 5.62, 6.73]}, "Ca": {"mean_bond_A": 2.227, "shortest_bond_A": 2.133, "coordination": 4.7, "largest_shift_A": 0.84, "mean_PBEsol_born_charge_along_a_b_c_e": [2.96, 2.96, 2.73]}, "O": {"largest_shift_A": 0.29, "mean_PBEsol_born_charge_along_a_b_c_e": [-2.82, -2.82, -3.34]}}, "framework's_bonds": {"ideal": 69, "lost": 0, "new": 2}, "cations_on_the_sites_beside_each_anion_vacancy": ["Ca Ti Ti"], "valence_edge": {"over_the_mean_potential_at_the_oxygen_cores_eV": 122.63, "elements'_shares": {"O": 0.97}}, "conduction_edge": {"over_the_mean_potential_at_the_oxygen_cores_eV": 125.04, "elements'_shares": {"Ti": 0.95, "O": 0.05}}}, "changes": {"from": "rutile TiO₂, stress-free", "1000 over the mean static permittivity": {"r²SCAN+rVV10": 1.5, "PBEsol": 4.2, "LDA": 2.8, "methods_agree_on_the_sign": "yes"}, "the permittivity between fields of ±1 MV/cm along the most polarisable axis": {"r²SCAN+rVV10": -114.0, "PBEsol": -180.0, "LDA": -103.0, "methods_agree_on_the_sign": "yes"}, "the gap, in eV": {"r²SCAN+rVV10": 0.2, "PBEsol": 0.23, "LDA": 0.19, "HSE06": 0.22, "dielectric-dependent hybrid": 0.4, "methods_agree_on_the_sign": "yes"}}, "r²SCAN+rVV10_structure": {"cell_A": [[4.658, 4.658, 0.027], [4.576, -4.576, 0.0], [-0.026, -0.026, -8.899]], "fractional_positions": {"Ti": "0.0127 0.5000 0.8302; 0.9873 0.5000 0.4977; 0.9776 0.5000 0.1642; 0.4947 0.0000 0.8568; 0.9688 0.0000 0.6612; 0.4648 0.0000 0.5343; 0.0677 0.0000 0.3308; 0.0178 0.0000 0.9907; 0.5038 0.5000 0.6712; 0.4770 0.5000 0.3303; 0.4944 0.5000 0.0087", "Ca": "0.6153 0.0000 0.1969", "O": "0.0019 0.1966 0.8257; 0.0019 0.8034 0.8257; 0.1910 0.5000 0.6596; 0.9901 0.1905 0.4892; 0.9901 0.8095 0.4892; 0.1884 0.5000 0.3314; 0.9783 0.1885 0.1725; 0.9783 0.8115 0.1725; 0.1877 0.5000 0.0013; 0.4935 0.3046 0.8286; 0.2860 0.0000 0.6751; 0.6880 0.0000 0.6661; 0.5029 0.2969 0.4972; 0.3321 0.0000 0.3413; 0.4975 0.3136 0.1662; 0.2977 0.0000 0.0002; 0.7171 0.0000 0.9700; 0.4935 0.6954 0.8286; 0.5029 0.7031 0.4972; 0.4975 0.6864 0.1662; 0.8033 0.5000 0.6628; 0.8009 0.5000 0.3312; 0.8028 0.5000 0.9958"}}, "notes_on_the_results": {"doubts": ["The rutile cell is partly rebuilt, since its framework has 2 bonds that the ideal phase lacks.", "In r²SCAN+rVV10 and PBEsol a vibration that carries a dipole is so soft that the static permittivity along c (the most polarisable axis in PBEsol) is uncertain by more than 20%.", "The cell has a polar distortion in PBEsol but not in r²SCAN+rVV10 and the LDA, so their static permittivities may lie on opposite sides of a polar instability.", "In PBEsol a field of 1 MV/cm seems to switch the cell to another polarisation or form, which may even lie slightly lower, so the permittivity between the fields includes that jump, and may not be reversible.", "In r²SCAN+rVV10, PBEsol and the LDA the cell is polar, so its permittivity may be a frozen ferroelectric's, and far from that at room temperature."]}, "run_times": ["a search with the learned potential PET-MAD, 3 runs (35 atoms): 125 to 231 s each on 16 vCPUs (AMD EPYC).", "a search with the learned potential PET-MAD, 3 runs (35 atoms): 287 to 335 s each on 32 vCPUs (AMD EPYC).", "PBEsol relaxation in VASP, 15 runs (35 atoms): 302 to 1,624 s each on 32 vCPUs (AMD EPYC, Intel Xeon).", "PBEsol forces on displaced atoms in VASP, 19 runs (35 atoms): 1,045 to 3,480 s each on 32 vCPUs (AMD EPYC, Intel Xeon).", "r²SCAN+rVV10 relaxation in VASP, 4 runs (35 atoms): 634 to 1,376 s each on 32 vCPUs (AMD EPYC, Intel Xeon).", "PBEsol permittivity and Born charges by perturbation theory in VASP, 3 runs (35 atoms): 974 to 2,745 s each on 32 vCPUs (AMD EPYC).", "r²SCAN+rVV10 forces on displaced atoms in VASP, 13 runs (35 atoms): 786 to 2,110 s each on 32 vCPUs (AMD EPYC, Intel Xeon).", "r²SCAN+rVV10 relaxation under constant forces in VASP, 6 runs (35 atoms): 564 to 1,440 s each on 32 vCPUs (AMD EPYC, Intel Xeon).", "r²SCAN+rVV10 levels on a fine mesh in VASP (35 atoms): 575 s on 32 vCPUs (AMD EPYC).", "PBEsol relaxation under constant forces in VASP, 2 runs (35 atoms): 603 to 1,231 s each on 32 vCPUs (AMD EPYC, Intel Xeon).", "PBEsol levels on a fine mesh in VASP, 4 runs (35 atoms): 400 to 453 s each on 32 vCPUs (AMD EPYC).", "LDA relaxation in VASP, 3 runs (35 atoms): 372 to 662 s each on 32 vCPUs (AMD EPYC).", "LDA forces on displaced atoms in VASP, 7 runs (35 atoms): 221 to 1,611 s each on 32 vCPUs (AMD EPYC, Intel Xeon).", "LDA permittivity and Born charges by perturbation theory in VASP (35 atoms): 1,269 s on 32 vCPUs (AMD EPYC).", "LDA relaxation under constant forces in VASP, 2 runs (35 atoms): 378 to 454 s each on 32 vCPUs (AMD EPYC, Intel Xeon).", "LDA levels on a fine mesh in VASP (35 atoms): 425 s on 32 vCPUs (AMD EPYC).", "HSE06 single point in VASP, 3 runs (35 atoms): 693 to 1,747 s each on 32 vCPUs (AMD EPYC, Intel Xeon).", "dielectric-dependent hybrid single point in VASP (35 atoms): 1,484 s on 32 vCPUs (AMD EPYC)."]}